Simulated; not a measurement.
{"film": "RuSi", "face": "CsCl-type RuSi(110)", "precursor": "RuCp2", "co_reactants": ["SiH4"], "abbreviations": {"CpH": "cyclopentadiene, C5H6", "Cp": "cyclopentadienyl, C5H5"}, "about": "A calculated cycle of thermal atomic layer deposition (ALD), in growth on one face of the film itself, so it says nothing of nucleation on another material. Its values are calculated, and use a measurement only where they say so. The precursor and the process may never have been tried, and volatility wasn't calculated. * marks an adsorbed species, (g) a gas and (s) a solid. Formulas show which atoms are joined, and no multiple bonds.", "caveat": "In rev-vdW-DF2's tests of this slab with Cl, CO and an adatom, a finer k-mesh than the energies' moved an energy of adsorption by up to 0.03 eV (1.5%), a wider cell (where the site was the same) by 0.02 eV (1.1%), and more held layers by 0.04 eV (2.2%), where the percentages are of those energies' mean size. The film is taken to be this form of the crystal, though it may grow in another, or be amorphous.", "series": ["Thermal ALD on CsCl-type RuSi(110) with SiH4, in which the metal's precursor changes", "Thermal ALD on CsCl-type RuSi(110) from RuCp2, in which the co-reactant changes", "Thermal ALD from RuCp2 and SiH4, in which the film or its face changes"], "conditions": "RuCp2 at 10 Pa for 2 s, then SiH4 at 100 Pa for 10 s, each followed by 5 s in vacuum.", "method": {"slab": "The slab was cut from the crystal at rev-vdW-DF2's lattice (a = 2.931 Å), and is 6.3 Å thick, with its lowest 50% of atoms held and Ru and Si outermost. In rev-vdW-DF2 it had the lowest surface energy of 8 endings of 5 low-index faces that aren't polar, each in its smallest cell, at chemical potentials midway between those of the film's equilibria with its two neighbouring solids.", "dft": "Plane-wave PAW DFT in our DFT code. Each adsorbed fragment and each step was calculated alone on a slab about 11 to 14 Å wide. Learned potentials proposed poses and paths, and rev-vdW-DF2 gave the structures and the adsorbates' harmonic vibrations. r²SCAN+rVV10, optB88-vdW and RPBE are single points on those. optB88-vdW is close kin to rev-vdW-DF2, so their agreement shows little. RPBE has no dispersion, and can leave a molecule unbound on those structures, which acts as a false barrier to its landing, so its kinetics means little for bulky precursors.", "network": "The steps were listed by rule: the loss of each ligand, the scissions of small fragments, chosen transfers of H and of ligands, and the ways to volatile products. A step outside that list may be faster. A metal complex or silane that any of our cycles doses is taken only in the pose in which it lands, even where a step makes it on the face. Some have a form that is lower by 0.2 to about 2 eV, so such a step can be far too slow. A larger ligand breaks down only by the one or two routes that a rough search with the learned potential PET-MAD found easiest, and takes H in one order. That choice matters: for one Ru precursor, adding other cycles' carbon fragments cut the growth 7 to 600 times, and the precursor's own deposition thousands of times.", "rates": "Harmonic transition-state theory, on the adsorbates' own modes less a saddle's lowest, with those under 50 cm⁻¹ raised to that, and ideal gases with their full entropy. There's no tunnelling, and equivalent paths count once. Diffusion and a molecule's landing in its adsorbed state are assumed to have no barrier. An atom joins or leaves a solid, with no barrier, as a bare adatom. On a flat face a lone one usually lies well above the solid, so the last ligand may leave more easily at a real step or island. A metal atom can also do so with one of the face's O, as at a kink, and in a further run with one halogen. Either can give etching, which may or may not be real. Where DFT's layers of a compound film's own elements, or of Al or Zn, gather into islands, atoms also pass straight between those and the solids, which can speed etching as well as growth, though a step's values are a lone adatom's. Other atoms first have to leave theirs.", "simulation": "Our own mean-field rate equations, with 15 sites a nm² and nothing fitted to measurements, ran from the clean face for up to 100 cycles. Residues can go on building up for thousands, so even a growth that isn't marked as still changing may later fall, or stop. By-products never return, one with a metal, Si or B but no C or H leaves no faster than its vapour pressure in that functional allows (where it isn't also a reactant, and the calculated solids and 100 Pa of O2 can make it up; RPBE's is often many powers of ten above the others', and can give false etching), and the face keeps its structure. In a cycle, residues stay on top and block the face, and a solid that their chemical potentials favour is only noted. The precursor was also run by itself, on the steps that all its cycles on this face share, and once more with its metal's carbides, nitrides, oxides and phosphides free to grow and one atomic layer of the film within reach. Any carbon of its own can also become graphite, with no barrier, in a third such run, and in no other. In those three its own O, and its N except on a nitride, are crowded as its other fragments are. No other solid has a surface of its own, so the model can miss the growth of an oxide that ends a real window. The cycles ended sooner only where they repeated exactly, or were very slow to integrate. Any others are marked as still changing if their deposit varied by over 5% plus 0.005 atoms a nm² in the last 30, unless they swing. A swing's mean can depend on the time steps. The metal and each calculated compound of the film's two elements can grow, with no barrier to nucleation or to mixing, though a bare metal atom reaches a compound only through its pure solid, and one atomic layer of the earlier film can react in each cycle, or in the whole of a reactant's run by itself. Many windows rest on that depth. Si or B that nothing takes up stays adsorbed, so its dose limits itself by assumption. Bare foreign adatoms that are under 1e-20 a site name no solid, unless the face also holds islands of them, or bare carbon chains.", "crowding": "A fragment's binding weakens as in DFT's layers of it, or of one with the same two or more atoms other than H, and steeply beyond the densest, which a small cell can make too sharp for a large ligand. Any other, and NH3, is raised by the layer's spreading pressure times its van der Waals footprint, and if it's volatile by at most its binding. Any attraction in DFT's layers is left out, unless single atoms gather into islands. A gas with a calculated vapour pressure counts as volatile above 1e-4 Pa, a sharp switch that can itself start or stop the growth. Only this cycle's own layers lend their curves, so another cycle on this face may crowd the same fragment differently. A molecule that may lie on top of the layer takes almost no room, so one that evaporates slowly can pile up past a layer. A metal complex's saddle is raised as its reactants are, and any other by the mean of its two sides. There are no hydrogen bonds between unlike species, so NH3 and H2O are hindered too much. In 5678 of our rev-vdW-DF2 calculations of a fragment or a saddle in a layer of another, made after this rule was chosen, the mean rise was 0.52 eV, and 0.80 eV by this rule, whose mean error was 0.50 eV (77% of the rises' mean size). 40% of those layers were of O, CO, Cl or F, and 75% on pure metals. A full layer can jam, since a step's products need their whole size in it, which can give a false lack of growth. Growth can be very sensitive to those sizes: making one residue 7% smaller cut one cycle's a hundredfold, and giving fragments that differ only in H their own sizes, in place of one, moved some onsets by over 200 K, in several functionals alike. The model also assumes that H crowds only H, that bare metal atoms crowd only each other, that a co-reactant's own O, N, halogen, Si, B, Al or Zn species crowd only each other (but for O beside a halide or oxide precursor), and that all the rest crowd each other. In DFT's layers those groups do crowd each other. The assumption stands in for a real layer's defects and for reactions on top of it, so the groups' amounts can add up to more than a real face holds. One further run has a single group. Where a layer was calculated in two cells, and its lone fragment binds more strongly in the wider one than in the narrower, that gain is left out, as is any smaller repulsion."}, "checks_against_measurements": ["This model missed our pass mark against published processes (70% of each outcome right, and temperatures within 50 K, better than guessing their median and 75% in order). So did an earlier version, whose cases guided its changes. It ran at its own doses, on flat faces, and is fitted to no case, but wasn't built blind to any. Growth counted, self-limited or not, at any temperature that the paper tried, unless one foreign solid stayed favoured. The figures are rev-vdW-DF2's. Its new cases are too few for a pass. Of 6 processes that grew the metal, it grew it in 3, but all of those are just old cases with one more dose. In 6 that grew an oxide or a nitride, it grew no metal, but nothing else either. For 7 precursors, its temperatures of decomposition were a mean 219 K from the published ones (42% of the absolute temperature; +162 K with its sign), or 120 K (23%; +40 K) if their carbon can become graphite, against 85 K for guessing their median. Many of the published ones are only upper bounds, and one is disputed. On the old cases, which are no test of the changes, it grew the metal in 19 of the 24 that did (RPBE in 4, and rev-vdW-DF2 in 2 if every adsorbate crowds every other), and wrongly in 3 of the 11 that didn't. It was off by 78 K (16%; +58 K) in 18 lowest reported temperatures of growth, against 47 K for guessing, and by 267 K (50%; +255 K) in 8 of decomposition, or 126 K (24%; +37 K) with graphite, against 86 K. Temperatures outside 50 to 650 °C count as those ends, and without graphite 9 of the 15 precursors didn't decompose below 650 °C. Most of the processes that grew the metal burn the ligands of Ru, Rh or Ir, and none confirms the model's growth from a chloride, or of a silicide or an aluminide.", "Against the tabulated enthalpies of 26 whole reactions of 12 precursors (halides, carbonyls and RuO₄), for each molecule of precursor, the mean absolute error was 1.57 eV (47% of the mean size) in rev-vdW-DF2, 1.59 (47%) in r²SCAN+rVV10, 1.94 (57%) in optB88-vdW and 1.76 (52%) in RPBE. Every one was too far uphill in every method, so the methods' spread doesn't show this error. VASP repeated three of them in all but RPBE, and was a further 0.05 to 0.36 eV uphill (2% to 13% of the error). In rev-vdW-DF2, 93 differences between them of over 0.3 eV (5.1 on average) were 15% off, and 95% had the right sign. So rev-vdW-DF2 missed our pass mark (0.5 eV and 15%). For 3 that burn two precursors' ligands, the mean absolute error was 5.53 eV (8.9% of the mean size) in rev-vdW-DF2, 4.46 (7.1%) in r²SCAN+rVV10, 5.67 (9.1%) in optB88-vdW and 4.88 (7.8%) in RPBE. So rev-vdW-DF2 missed our pass mark (the same).", "Against 15 barriers of small molecules on Ru, Rh, Ir and NiAl, derived from measurements (three are those of functionals that match molecular beams, one of them RPBE), the mean absolute error was 0.41 eV (46% of the mean size) in rev-vdW-DF2, 0.50 (55%) in r²SCAN+rVV10, 0.35 (39%) in optB88-vdW and 0.16 (18%) in RPBE. On average rev-vdW-DF2 put the 7 from the gas 0.56 eV (77%) too low, the 5 splittings on the surface 0.29 eV (31%) too low and the 3 recombinations 0.28 eV (22%) too high. In rev-vdW-DF2, 29 differences between them of over 0.2 eV (0.87 on average) were 58% off, and 86% had the right sign. So rev-vdW-DF2 missed our pass mark (0.2 eV and 25%, with differences under 50% off and 85% right in sign). RPBE met it. Trends between faces are barely tested. No measured case had a halogen, a precursor or a large ligand, or was on Mo or a silicide.", "Against 9 binding energies of H, O and small molecules on Ru, Rh and Ir, derived from measurements, the mean absolute error was 0.33 eV (29% of the mean size) in rev-vdW-DF2, 0.49 (43%) in r²SCAN+rVV10, 0.33 (29%) in optB88-vdW and 0.29 (25%) in RPBE. In rev-vdW-DF2, all of them were too strong. RPBE's error is mostly that of NH₃ and two alkanes, which it binds too weakly or not at all. In rev-vdW-DF2, 7 differences between them of over 0.2 eV (0.61 on average) were 25% off, and 100% had the right sign. So rev-vdW-DF2 missed our pass mark (0.2 eV and 25%, with differences under 50% off and 85% right in sign). Trends between faces are barely tested. No measured case had a halogen, a precursor or a large ligand, or was on Mo or a compound."], "this_network": {"fragments": 54, "steps": {"with a saddle": 66, "with no saddle on their lowest proposed path": 1, "with an estimated top": 2}, "layers": 12}, "how_steps_are_given": "Each functional's list is the reaction energy and the barrier (electronic, in eV), and log10 of the rate constant per second at 200, 300 and 400 °C. All are for the bare face, and count from reactants that lie apart, so crowding changes them. A rate is the constant times each reactant's coverage, and a landing's is for one site at its dose's pressure. The bonds and the prefactor are rev-vdW-DF2's, and the prefactor goes with the electronic barrier at 300 °C. The lists of fastest steps rank only scissions, chosen transfers and desorption, and not additions or most other reverse steps, which may be faster.", "cycle": {"simulation": "rev-vdW-DF2's at 475 °C", "outcome": "self-limited growth, off the film's composition, with solid C favoured", "its last cycle's balance for each Ru atom, to two figures, without traces but with side reactions, which an endless supply of gas can make huge": "RuCp2(g) + 1.5 SiH4(g) → 0.5 Ru2Si3(s) + 5 C2H2(g) + 3 H2(g)", "route": "One closed route along that cycle's net flows, for one unit of Ru2Si3. Others run beside it, so its net reaction needn't be the balance.", "net": {"reaction": "2 RuCp2(g) + 3 SiH4(g) → Ru2Si3(s) + 10 C2H2(g) + 6 H2(g)", "electronic energy, and free energy at 200, 300 and 400 °C with each gas at 1 bar, in eV": {"rev-vdW-DF2": [17.55, 8.36, 6.66, 4.93], "r²SCAN+rVV10": [18.74, 9.56, 7.86, 6.13], "optB88-vdW": [17.27, 8.09, 6.39, 4.66], "RPBE": [16.43, 7.25, 5.55, 3.82]}, "agreement": "The functionals agree on the sign at 300 °C, where they differ by up to 2.31 eV, or 35% of its mean size.", "by_other_methods": {"about": "Enthalpy at 298 K, partly from measurement. The gases and the solid's free atoms are in each method, in Gaussians, with rev-vdW-DF2's vibrations. The atoms condense by their elements' measured enthalpies of sublimation (CRC Handbook, 2000), and a compound forms from its elements in rev-vdW-DF2. It has no spin–orbit coupling, whose lowering of a heavy atom would put deposition further downhill. No rate or simulation uses it. Against the tabulated enthalpies of 12 reductions of gaseous halides and oxides by H₂, the mean absolute error was 0.46 eV (20% of the mean size) in ωB97M-V, 0.55 (23%) in ωB97M(2) and 0.35 (15%) in CCSD(T). So ωB97M-V missed our pass mark (0.5 eV and 15%). On the 26 reactions by which the slabs' methods were checked, the mean absolute error was 0.72 eV (21% of the mean size) in ωB97M-V, 0.85 (25%) in ωB97M(2) and 0.32 (9.4%) in CCSD(T). On the 3 that burn ligands, the mean absolute error was 1.68 eV (2.7% of the mean size) in ωB97M-V, 1.68 (2.7%) in ωB97M(2) and 0.32 (2.1%) in CCSD(T) (on the 1 that gave a value). No scored case had Rh or Ir.", "enthalpy_at_25_°C_eV": {"CCSD(T)": 15.32, "ωB97M-V": 15.81, "ωB97M(2)": 16.85}}}, "doses": [{"dose": "RuCp2", "sum": "2 RuCp2(g) + 2 C2* + 3 Si* → Ru2Si3(s) + 6 C2H2(g) + 4 CHCHC*", "steps": [{"step": "RuCp2(g) → RuCp2*", "times": "2", "rev-vdW-DF2": [-0.57, 0.0, 3.7, 3.7, 3.6], "r²SCAN+rVV10": [-0.71, 0.0, 3.7, 3.7, 3.6], "optB88-vdW": [-0.64, 0.0, 3.7, 3.7, 3.6], "RPBE": [0.42, 0.42, -4.5, -3.5, -2.7]}, {"step": "RuCp2* → Ru(cyclo[CCHCHCHCH])(Cp)* + H*", "times": "2", "rev-vdW-DF2": [-0.98, 0.32, 9.9, 10.3, 10.6], "r²SCAN+rVV10": [-0.97, 0.37, 9.4, 9.9, 10.2], "optB88-vdW": [-0.88, 0.39, 9.1, 9.6, 10.0], "RPBE": [0.08, 0.67, 6.2, 7.2, 8.0], "bonds_at_the_saddle": "C–H 1.57 Å", "log10_prefactor": 13.1}, {"step": "Ru(cyclo[CCHCHCHCH])(Cp)* → Ru(Cp)* + cyclo[CCHCHCHCH]*", "times": "2", "rev-vdW-DF2": [0.43, 1.12, 1.3, 3.3, 4.8], "r²SCAN+rVV10": [0.37, 1.12, 1.3, 3.4, 4.8], "optB88-vdW": [0.37, 1.09, 1.6, 3.6, 5.0], "RPBE": [0.26, 0.97, 2.9, 4.7, 5.9], "bonds_at_the_saddle": "Ru–C 3.26 Å", "log10_prefactor": 13.2}, {"step": "Ru(Cp)* → Ru(cyclo[CCHCHCHCH])* + H*", "times": "2", "rev-vdW-DF2": [0.67, 1.44, -1.7, 0.7, 2.4], "r²SCAN+rVV10": [0.72, 1.54, -2.8, -0.2, 1.6], "optB88-vdW": [0.79, 1.6, -3.4, -0.7, 1.2], "RPBE": [0.98, 1.73, -4.8, -1.9, 0.2], "bonds_at_the_saddle": "C–H 1.74 Å", "log10_prefactor": 13.3}, {"step": "Ru(cyclo[CCHCHCHCH])* → Ru* + cyclo[CCHCHCHCH]*", "times": "2", "note": "Its lowest proposed path only rose, with no saddle, so the barrier is a lower bound for that path.", "rev-vdW-DF2": [1.29, 1.74, -4.7, -1.5, 0.7], "r²SCAN+rVV10": [1.18, 1.79, -5.2, -1.9, 0.4], "optB88-vdW": [1.15, 1.6, -3.2, -0.3, 1.8], "RPBE": [1.38, 1.75, -4.8, -1.6, 0.7], "log10_prefactor": 13.8}, {"step": "cyclo[CCHCHCHCH]* → CHCHCHCHC*", "times": "4", "rev-vdW-DF2": [0.21, 1.29, -0.3, 2.0, 3.7], "r²SCAN+rVV10": [0.17, 1.36, -1.0, 1.5, 3.2], "optB88-vdW": [0.01, 1.35, -0.9, 1.6, 3.3], "RPBE": [0.22, 1.38, -1.2, 1.3, 3.1], "bonds_at_the_saddle": "C–C 2.08 Å", "log10_prefactor": 13.4}, {"step": "CHCHCHCHC* → CHCHCHC* + CH*", "times": "4", "rev-vdW-DF2": [0.71, 1.14, 1.1, 3.1, 4.6], "r²SCAN+rVV10": [0.69, 1.22, 0.2, 2.4, 3.9], "optB88-vdW": [0.98, 1.41, -1.8, 0.7, 2.5], "RPBE": [1.12, 1.35, -1.2, 1.2, 2.9], "bonds_at_the_saddle": "C–C 1.98 Å", "log10_prefactor": 13.1}, {"step": "CHCHCHC* → CHCHC* + CH*", "times": "4", "rev-vdW-DF2": [0.31, 1.54, -2.5, 0.2, 2.1], "r²SCAN+rVV10": [0.36, 1.6, -3.2, -0.3, 1.7], "optB88-vdW": [0.23, 1.63, -3.5, -0.6, 1.5], "RPBE": [0.34, 1.57, -2.8, 0.0, 1.9], "bonds_at_the_saddle": "C–C 2.14 Å", "log10_prefactor": 13.7}, {"step": "CH* → C* + H*", "times": "4", "rev-vdW-DF2": [0.42, 1.08, 3.0, 4.8, 6.1], "r²SCAN+rVV10": [0.34, 1.17, 2.0, 4.0, 5.4], "optB88-vdW": [0.44, 1.0, 3.9, 5.5, 6.7], "RPBE": [0.61, 1.19, 1.8, 3.8, 5.2], "bonds_at_the_saddle": "C–H 1.75 Å", "log10_prefactor": 14.3}, {"step": "C2* + H* → CHC*", "times": "2", "rev-vdW-DF2": [-0.86, 0.71, 5.2, 6.5, 7.4], "r²SCAN+rVV10": [-0.96, 0.75, 4.8, 6.1, 7.1], "optB88-vdW": [-0.74, 0.66, 5.7, 6.9, 7.7], "RPBE": [-0.86, 0.74, 4.8, 6.2, 7.1], "bonds_at_the_saddle": "C–H 1.50 Å", "log10_prefactor": 12.7}, {"step": "CH* + C* → CHC*", "times": "4", "rev-vdW-DF2": [-0.48, 1.02, 2.3, 4.2, 5.5], "r²SCAN+rVV10": [-0.46, 1.08, 1.7, 3.7, 5.1], "optB88-vdW": [-0.44, 1.07, 1.8, 3.8, 5.2], "RPBE": [-0.8, 0.95, 3.0, 4.8, 6.0], "bonds_at_the_saddle": "C–C 1.97 Å", "log10_prefactor": 13.2}, {"step": "CHC* + H* → C2H2*", "times": "6", "rev-vdW-DF2": [-0.38, 0.8, 4.3, 5.7, 6.8], "r²SCAN+rVV10": [-0.42, 0.88, 3.4, 5.0, 6.2], "optB88-vdW": [-0.45, 0.82, 4.1, 5.6, 6.6], "RPBE": [-0.46, 0.81, 4.2, 5.7, 6.7], "bonds_at_the_saddle": "C–H 1.57 Å", "log10_prefactor": 12.8}, {"step": "C2H2* → C2H2(g)", "times": "6", "rev-vdW-DF2": [1.87, 1.87, -1.9, 1.5, 3.8], "r²SCAN+rVV10": [2.08, 2.08, -4.2, -0.4, 2.2], "optB88-vdW": [1.77, 1.77, -0.8, 2.3, 4.5], "RPBE": [1.11, 1.11, 6.2, 8.1, 9.5], "log10_prefactor": 17.9}, {"step": "Ru* → Ru(s)", "times": "2", "reaction_energy_eV": {"rev-vdW-DF2": -1.86, "r²SCAN+rVV10": -1.65, "optB88-vdW": -1.77, "RPBE": -1.63}}, {"step": "2/3 Ru(s) + Si* → 1/3 Ru2Si3(s)", "times": "3", "reaction_energy_eV": {"rev-vdW-DF2": -1.12, "r²SCAN+rVV10": -1.31, "optB88-vdW": -1.09, "RPBE": -1.26}}]}, {"dose": "SiH4", "sum": "4 CHCHC* + 3 SiH4(g) → 4 C2H2(g) + 6 H2(g) + 2 C2* + 3 Si*", "steps": [{"step": "CHCHC* → CHC* + CH*", "times": "4", "rev-vdW-DF2": [0.96, 1.49, -1.6, 1.1, 2.9], "r²SCAN+rVV10": [0.94, 1.5, -1.7, 1.0, 2.9], "optB88-vdW": [1.07, 1.61, -2.8, 0.1, 2.1], "RPBE": [1.08, 1.64, -3.2, -0.2, 1.8], "bonds_at_the_saddle": "C–C 2.09 Å", "log10_prefactor": 14.2}, {"step": "SiH4(g) → SiH4*", "times": "3", "rev-vdW-DF2": [-1.57, 0.0, 5.2, 5.1, 5.1], "r²SCAN+rVV10": [-1.78, 0.0, 5.2, 5.1, 5.1], "optB88-vdW": [-1.37, 0.0, 5.2, 5.1, 5.1], "RPBE": [-0.94, 0.0, 5.2, 5.1, 5.1]}, {"step": "SiH4* → SiH3* + H*, with no saddle by assumption", "times": "3", "note": "Many starts of SiH4* fell apart as they relaxed on the learned potential PET-MAD, so the simulation lets it split and rejoin with no saddle, beside any path that has one. DFT didn't test that.", "reaction_energy_eV": {"rev-vdW-DF2": 0.0, "r²SCAN+rVV10": 0.05, "optB88-vdW": -0.03, "RPBE": 0.03}}, {"step": "SiH3* → SiH2* + H*", "times": "3", "rev-vdW-DF2": [0.3, 0.61, 7.8, 8.9, 9.6], "r²SCAN+rVV10": [0.36, 0.72, 6.7, 7.9, 8.8], "optB88-vdW": [0.3, 0.64, 7.5, 8.6, 9.4], "RPBE": [0.33, 0.67, 7.2, 8.4, 9.2], "bonds_at_the_saddle": "Si–H 3.53 Å", "log10_prefactor": 14.2}, {"step": "SiH2* → SiH* + H*", "times": "3", "rev-vdW-DF2": [0.11, 0.44, 9.3, 10.0, 10.5], "r²SCAN+rVV10": [0.06, 0.43, 9.4, 10.1, 10.6], "optB88-vdW": [0.2, 0.55, 8.2, 9.1, 9.7], "RPBE": [0.21, 0.57, 8.0, 9.0, 9.6], "bonds_at_the_saddle": "Si–H 3.46 Å", "log10_prefactor": 13.9}, {"step": "SiH* → Si* + H*", "times": "3", "rev-vdW-DF2": [0.17, 0.42, 9.6, 10.3, 10.8], "r²SCAN+rVV10": [0.28, 0.58, 8.0, 9.0, 9.7], "optB88-vdW": [0.19, 0.46, 9.2, 9.9, 10.5], "RPBE": [0.26, 0.51, 8.6, 9.5, 10.1], "bonds_at_the_saddle": "Si–H 2.82 Å", "log10_prefactor": 14.0}, {"step": "CH* → C* + H*", "times": "4", "values": "as above"}, {"step": "CHC* + H* → C2H2*", "times": "4", "values": "as above"}, {"step": "C2H2* → C2H2(g)", "times": "4", "values": "as above"}, {"step": "2 C* → C2*", "times": "2", "note": "Its top isn't a converged saddle, but is held where a learned potential's was.", "rev-vdW-DF2": [-0.04, 0.5, 2.7, 4.3], "r²SCAN+rVV10": [0.17, 1.46, -2.1, 0.6, 2.5], "optB88-vdW": [-0.14, 1.2, 0.7, 2.9, 4.4], "RPBE": [-0.55, 1.02, 2.6, 4.4, 5.7], "log10_prefactor": 13.4}, {"step": "2 H* → H2*", "times": "6", "rev-vdW-DF2": [0.1, 0.2, 10.9, 11.2, 11.5], "r²SCAN+rVV10": [0.07, 0.17, 11.2, 11.5, 11.7], "optB88-vdW": [0.12, 0.24, 10.4, 10.8, 11.2], "RPBE": [0.05, 0.16, 11.3, 11.6, 11.8], "bonds_at_the_saddle": "H–H 1.32 Å", "log10_prefactor": 12.9}, {"step": "H2* → H2(g)", "times": "6", "rev-vdW-DF2": [0.35, 0.35, 11.5, 12.1, 12.4], "r²SCAN+rVV10": [0.48, 0.48, 10.1, 10.9, 11.4], "optB88-vdW": [0.26, 0.26, 12.5, 12.8, 13.1], "RPBE": [13.0, 13.1, 13.1], "log10_prefactor": 15.1}]}]}, "competing_reactions": {"fastest_steps_of_each_reactant_and_ligand": {"RuCp2*": [{"step": "RuCp2* → RuCp2(g)", "rev-vdW-DF2": [0.57, 0.57, 10.6, 11.5, 12.1], "r²SCAN+rVV10": [0.71, 0.71, 9.1, 10.2, 11.0], "optB88-vdW": [0.64, 0.64, 9.8, 10.8, 11.5], "RPBE": [-0.42, 0.0, 13.0, 13.1, 13.1], "log10_prefactor": 16.5}, {"step": "RuCp2* + H* → Ru(Cp)* + CpH*", "note": "Its top isn't a converged saddle, but is held where a learned potential's was.", "rev-vdW-DF2": [-1.2, 10.8, 11.0, 11.1], "r²SCAN+rVV10": [-1.22, 0.19, 10.1, 10.4, 10.7], "optB88-vdW": [-1.11, 0.08, 11.4, 11.5, 11.6], "RPBE": [-0.4, 0.08, 11.3, 11.4, 11.5], "log10_prefactor": 12.1}, {"step": "RuCp2* → Ru(cyclo[CCHCHCHCH])(Cp)* + H*", "values": "as above"}], "SiH4*": [{"step": "SiH4* → SiH3* + H*, with no saddle by assumption", "values": "as above"}, {"step": "SiH4* → SiH3* + H*", "rev-vdW-DF2": [0.0, 0.35, 10.1, 10.7, 11.2], "r²SCAN+rVV10": [0.05, 0.44, 9.2, 9.9, 10.5], "optB88-vdW": [-0.03, 0.36, 10.1, 10.7, 11.2], "RPBE": [0.03, 0.41, 9.6, 10.3, 10.8], "bonds_at_the_saddle": "Si–H 3.26 Å", "log10_prefactor": 13.9}, {"step": "SiH4* → SiH4(g)", "rev-vdW-DF2": [1.57, 1.57, -0.4, 2.4, 4.4], "r²SCAN+rVV10": [1.78, 1.78, -2.7, 0.5, 2.8], "optB88-vdW": [1.37, 1.37, 1.7, 4.2, 5.9], "RPBE": [0.94, 0.94, 6.3, 7.9, 9.1], "log10_prefactor": 16.2}], "(Cp)*": [{"step": "(Cp)* → cyclo[CCHCHCHCH]* + H*", "rev-vdW-DF2": [0.36, 1.13, 3.2, 5.1, 6.5], "r²SCAN+rVV10": [0.33, 1.17, 2.9, 4.9, 6.2], "optB88-vdW": [0.3, 1.15, 3.1, 5.0, 6.4], "RPBE": [0.35, 1.02, 4.4, 6.1, 7.3], "bonds_at_the_saddle": "C–H 1.70 Å", "log10_prefactor": 15.1}]}, "the_precursor_alone": {"about": "One dose and purge of the precursor on the clean face at 400 °C, in rev-vdW-DF2's simulation.", "gases_given_off_less_taken_up_per_nm2": {"H2(g)": 3.0, "RuCp2(g)": -1.4, "C2H2(g)": 0.8}, "left_on_each_nm2": {"CHCHC*": 3.1, "C2*": 1.4, "CHC*": 0.11, "cyclo[CCHCHCHCH]*": 0.074}, "one_of_its_routes": "3 RuSi(s) + RuCp2(g) → Ru4Si3(s) + 2 CHCHC* + 3 H2(g) + 2 C2*", "steps": [{"step": "RuCp2(g) → RuCp2*", "values": "as above"}, {"step": "RuCp2* → Ru(cyclo[CCHCHCHCH])(Cp)* + H*", "values": "as above"}, {"step": "Ru(cyclo[CCHCHCHCH])(Cp)* → Ru(Cp)* + cyclo[CCHCHCHCH]*", "values": "as above"}, {"step": "Ru(Cp)* → Ru(cyclo[CCHCHCHCH])* + H*", "values": "as above"}, {"step": "Ru(cyclo[CCHCHCHCH])* → Ru* + cyclo[CCHCHCHCH]*", "values": "as above"}, {"step": "cyclo[CCHCHCHCH]* → CHCHCHCHC*", "times": "2", "values": "as above"}, {"step": "CHCHCHCHC* → CHCHCHC* + CH*", "times": "2", "values": "as above"}, {"step": "CHCHCHC* → CHCHC* + CH*", "times": "2", "values": "as above"}, {"step": "CH* → C* + H*", "times": "4", "values": "as above"}, {"step": "2 C* → C2*", "times": "2", "values": "as above"}, {"step": "2 H* → H2*", "times": "3", "values": "as above"}, {"step": "H2* → H2(g)", "times": "3", "values": "as above"}, {"step": "Ru* → Ru(s)", "values": "as above"}, {"step": "4 RuSi(s) → Ru4Si3(s) + Si*", "times": "3/4", "reaction_energy_eV": {"rev-vdW-DF2": 1.35, "r²SCAN+rVV10": 1.62, "optB88-vdW": 1.16, "RPBE": 1.5}}, {"step": "4/3 Ru(s) + Si* → 1/3 Ru4Si3(s)", "times": "3/4", "reaction_energy_eV": {"rev-vdW-DF2": -1.29, "r²SCAN+rVV10": -1.57, "RPBE": -1.47}}]}, "by_thermodynamics": {"about": "Each reactant's most favourable overall reaction by itself or with the film, whatever its rate, among the calculated solids and this network's gases, by rev-vdW-DF2's free energy at 300 °C.", "RuCp2": {"reaction": "RuCp2(g) → Ru(s) + 15/2 C(s) + 5/2 CH4(g)", "electronic energy, and free energy at 200, 300 and 400 °C with each gas at 1 bar, in eV": {"rev-vdW-DF2": [-4.56, -5.42, -5.58, -5.74], "r²SCAN+rVV10": [-4.64, -5.5, -5.66, -5.82], "optB88-vdW": [-4.73, -5.59, -5.76, -5.91], "RPBE": [-3.37, -4.23, -4.39, -4.54]}, "agreement": "The functionals agree on the sign at 300 °C, where they differ by up to 1.37 eV, or 26% of its mean size."}, "SiH4": {"reaction": "2 RuSi(s) + SiH4(g) → Ru2Si3(s) + 2 H2(g)", "electronic energy, and free energy at 200, 300 and 400 °C with each gas at 1 bar, in eV": {"rev-vdW-DF2": [-0.82, -1.31, -1.4, -1.49], "r²SCAN+rVV10": [-0.67, -1.16, -1.25, -1.34], "optB88-vdW": [-0.82, -1.3, -1.39, -1.49], "RPBE": [-0.56, -1.05, -1.14, -1.23]}, "agreement": "The functionals agree on the sign at 300 °C, where they differ by up to 0.26 eV, or 20% of its mean size."}}, "decomposition_in_the_gas": {"method": "Single points in Gaussian bases in our DFT code, on PBE0-D3(BJ) structures, for the single steps that a search with the learned potential OrbMol-v2 found likeliest. Saddles have transition-state theory's rates, and bonds that break without one a ceiling, from rejoining at every collision. The rates are for 10 Pa of the vapour in 100 Pa of N2, and are forward ones alone, so less is lost where the products rejoin. Surfaces, chains and routes of several steps aren't counted, and can be far faster. Against 5 measured rates of silanes' and aluminium alkyls' eliminations at high pressure, the rates were off by a mean factor of 18.1 in ωB97M-V, 19.8 in PBE0-D3(BJ) and 86.0 in r²SCAN-D4. As free-energy barriers, in ωB97M-V, 8 differences between them of over 0.2 eV (0.68 on average) were 29% off, and 100% had the right sign. So ωB97M-V missed our pass mark (tenfold, with differences under 50% off and 85% right in sign). No transition metal's rate was checked, nor the slowing at low pressure. These rates aren't in the simulation.", "RuCp2": {"fastest_at_400_°C": "RuCp2 → Ru(cyclo[CCHCHCHCH])Cp + H", "log10 of a ceiling on the calculated channels' forward rate per second at 200, 300 and 400 °C": {"ωB97M-V": [-35.8, -26.4, -19.7], "PBE0-D3(BJ)": [-33.4, -24.4, -18.0], "r²SCAN-D4": [-32.1, -23.3, -17.1], "ωB97M(2)": [-35.1, -25.8, -19.2], "CCSD(T)": [-34.8, -25.5, -19.0]}}, "SiH4": {"fastest_at_400_°C": "SiH4 → SiH2 + H2", "doubts": ["This molecule is one of the check's. At 837 °C and high pressure, ωB97M-V's rate for single molecules is 7.4 times too slow."], "log10 of the calculated channels' forward rate per second at 200, 300 and 400 °C": {"ωB97M-V": [-13.9, -9.4, -6.3], "PBE0-D3(BJ)": [-14.8, -10.2, -6.9], "r²SCAN-D4": [-15.2, -10.5, -7.2], "ωB97M(2)": [-14.9, -10.2, -7.0], "CCSD(T)": [-14.4, -9.8, -6.7]}}}}, "simulated_growth": {"about": "Simulated every 25 °C. Growth is the metal's atoms a nm² in the last cycle, and counts from 0.15. It's unlimited, as in chemical vapour deposition, if it's over 30 or if a dose of the precursor by itself still deposits over a quarter as much after 200 to 1,900 s of it, on the shared steps, which lack any traps or routes that this cycle's add. That deposit may then still be changing, by tenfold or more. What one reactant deposits otherwise is named at about that share, and etching is a net loss of the metal. Such rates assume an endless supply of gas. Self-limited growth needn't be saturated, since the cycle may clear the residues that stop a reactant by itself. A window is where growth is self-limited, the metal's share of the deposit is within 9 at.% of the film's, the precursor doesn't go on depositing with its residues, and no foreign solid is named. One is named only if it's favoured at the end of every dose (in unlimited growth, of the precursor's), among the elements and the incomplete set of compounds, nearly all binary, that were calculated. The face also has to hold over one atom a nm² of each of its foreign elements, even if only in whole ligands, so a solid may be favoured within a window too. Of several, the one that gains most for each of its atoms is named, though another may be more stable. All four functionals put every checked deposition from a halide, a carbonyl or RuO4 too far uphill, by about half of its enthalpy's mean size, so a lack of growth, or etching, may be false even where they agree.", "doubt": "Any metal from the precursor by itself grows at this compound face's rates, though it would soon cover the face, so such growth may be false. The precursor's carbon has no sink in the model's main runs, so any that stays shuts the face, and limits the growth by assumption. A lack of deposition by the precursor alone, or a window's upper end, is therefore no sign that it's stable. In the other limit, if its carbon can also become graphite with no barrier, which may be too easy, the precursor alone first goes on depositing at 350 °C in rev-vdW-DF2. Only bare C atoms and chains become graphite, so any other fragments can jam the face, and delay that by over 100 K.", "rev-vdW-DF2": {"outcomes": {"50 to 375 °C": "no growth of RuSi, with solid SiC favoured", "400 to 450 °C": "no growth of RuSi, with solid C favoured", "475 to 550 °C": "self-limited growth, off the film's composition, with solid C favoured", "575 °C": "no growth of RuSi, with solid C favoured", "600 °C": "self-limited growth, off the film's composition, with solid C favoured", "625 to 650 °C": "no growth of RuSi, with solid C favoured"}, "°C": [100, 150, 200, 250, 300, 350, 400], "Ru in a cycle": [0, 0, 0, 0, 0, 0.017, 0.077], "Si in a cycle": [0, 0, 0, 0, 0.0063, 0.025, 0.12], "Ru from the precursor alone, with no sink for its carbon": [0, 0, 0, 0, 0.0097, 0, 0], "Ru from the precursor alone, if its residues can form solids, and its carbon graphite, with no barrier": [0, 0, 0, 0, 0.012, 0.63, 2.7], "still_changing_in_the_last_cycle": "300, 525 to 600 and 650 °C", "C left in broken ligands by its first dose": [9.4, 9.4, 9.4, 9.4, 9.6, 10, 13], "at_400_°C_where_the_cycles_give_no_growth": {"left_on_each_nm2": {"Si*": 15, "C2*": 3.6, "CHCHC*": 0.54, "CHC*": 0.081}}}, "r²SCAN+rVV10": {"outcomes": {"50 to 400 °C": "no growth of RuSi, with solid SiC favoured", "425 °C": "no growth of RuSi, with solid C favoured", "450 °C": "self-limited growth, off the film's composition, with solid C favoured", "475 to 525 °C": "self-limited growth, off the film's composition, with solid C favoured; the precursor by itself deposits more if its residues can form RuC (which is unstable to its elements at 300 °C, and so stands for an impure film)", "550 to 650 °C": "self-limited growth, off the film's composition, with solid C favoured"}, "°C": [100, 150, 200, 250, 300, 350, 400], "Ru in a cycle": [0, 0, 0, 0, 0, 0, 0.067], "Si in a cycle": [0, 0, 0, 0, 0, 0.0071, 0.1], "Ru from the precursor alone, with no sink for its carbon": [0, 0, 0, 0, 0, 0.025, 0], "Ru from the precursor alone, if its residues can form solids, and its carbon graphite, with no barrier": [0, 0, 0, 0, 0, 0.071, 1.9], "C left in broken ligands by its first dose": [9.1, 9.4, 9.4, 9.4, 9.5, 9.7, 12], "at_400_°C_where_the_cycles_give_no_growth": {"left_on_each_nm2": {"Si*": 15, "CHCHC*": 3.5, "C2*": 0.97, "CHC*": 0.28}, "most_limiting_step": "C2H2* → C2H2(g), in the dose and purge of SiH4. Its barrier on the bare face is 2.08 eV. Made ten times faster both ways, it raises the growth a few cycles later from 0.067 to 0.2, the most of 17 tried that pile up no residue. Over the last 20 of 200 more cycles the mean growth is 0.2 with that haste, and 0.067 without."}}, "optB88-vdW": {"outcomes": {"50 °C": "no growth of RuSi", "75 to 650 °C": "no growth of RuSi, with solid SiC favoured"}, "°C": [100, 150, 200, 250, 300, 350, 400], "Ru in a cycle": [0, 0, 0, 0, 0, 0, 0], "Si in a cycle": [0, 0, 0, 0, 0.0075, 0, 0], "Ru from the precursor alone, with no sink for its carbon": [0, 0, 0, 0, 0.0057, 0.0062, 0], "Ru from the precursor alone, if its residues can form solids, and its carbon graphite, with no barrier": [0, 0, 0, 0, 0.0072, 0.2, 1.9], "C left in broken ligands by its first dose": [8.4, 9.2, 9.4, 9.4, 9.6, 11, 12], "at_400_°C_where_the_cycles_give_no_growth": {"left_on_each_nm2": {"Si*": 14, "C2*": 3.2, "CHCHC*": 1.6}, "most_limiting_step": "Ru(Cp)* → Ru(cyclo[CCHCHCHCH])* + H*, in the dose and purge of RuCp2. Its barrier on the bare face is 1.60 eV. Made ten times faster both ways, it raises the growth a few cycles later from 5.3e-07 to 5.2e-06, the most of 15 tried that pile up no residue. Over the last 20 of 200 more cycles the mean growth is 1.7e-06 with that haste, and 1.8e-07 without."}}, "RPBE": {"outcomes": {"50 to 650 °C": "no growth of RuSi"}, "°C": [100, 150, 200, 250, 300, 350, 400], "Ru in a cycle": [0, 0, 0, 0, 0, 0, 0], "Si in a cycle": [0, 0, 0, 0, 0, 0, 0], "Ru from the precursor alone, with no sink for its carbon": [0, 0, 0, 0, 0, 0, 0], "Ru from the precursor alone, if its residues can form solids, and its carbon graphite, with no barrier": [0, 0, 0, 0, 0, 0, 0], "C left in broken ligands by its first dose": [0, 0, 0, 0, 0, 0, 0], "at_400_°C_where_the_cycles_give_no_growth": {"left_on_each_nm2": {"Si*": 14}, "most_limiting_step": "RuCp2* → Ru(cyclo[CCHCHCHCH])(Cp)* + H*, in the dose and purge of RuCp2. Its barrier on the bare face is 0.67 eV. Made ten times faster both ways, it raises the growth a few cycles later from 3.8e-07 to 3.8e-06, the most of 17 tried that pile up no residue. Over the last 20 of 200 more cycles the mean growth is 3.8e-06 with that haste, and 3.8e-07 without."}}, "rev-vdW-DF2, if every adsorbate crowds every other": {"50 to 425 °C": "no growth of RuSi", "450 °C": "no growth of RuSi; the precursor by itself deposits more if its residues can form RuC (which is unstable to its elements at 300 °C, and so stands for an impure film)", "475 °C": "no growth of RuSi", "500 to 650 °C": "no growth of RuSi; the precursor by itself deposits more if its residues can form RuC (which is unstable to its elements at 300 °C, and so stands for an impure film)"}}, "one_simulated_cycle": {"about": "Cycle 14 of rev-vdW-DF2's simulation at 475 °C, on each nm². Only the largest amounts are given.", "doses": [{"dose": "RuCp2", "gases_given_off_less_taken_up": {"C2H2(g)": 0.27, "RuCp2(g)": -0.16, "H2(g)": 0.09}, "left_after_its_purge": {"Si*": 14, "C2*": 4.0, "CHCHC*": 0.44}, "change_in_solids": {"Ru2Si3(s)": 0.081}}, {"dose": "SiH4", "gases_given_off_less_taken_up": {"C2H2(g)": 0.54, "H2(g)": 0.39, "SiH4(g)": -0.24}, "left_after_its_purge": {"Si*": 15, "C2*": 4.1}, "change_in_solids": {}}]}, "simulated_window_up_to_400_°C": {"rev-vdW-DF2": "none", "r²SCAN+rVV10": "none", "optB88-vdW": "none", "RPBE": "none", "agreement": "No functional has one.", "rev-vdW-DF2, if every adsorbate crowds every other": "none"}}